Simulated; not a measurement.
{"formula": "Ba4Zn", "space_group": "Pm-3m", "property": "magnetic ground state among collinear orders", "method": {"name": "r²SCAN", "program": "dft", "known_error": "On metals with no moment on V to Ni or in an f shell in our tests, it told rightly whether a magnet has a net moment or is an antiferromagnet in 4 of 7, gave moments to 7 of 18 that have no magnetic order, and made weak magnets' moments several times too large. Its competing phases and elements may have used any of our builds. Put on one zero, their energies agreed within 0.13 meV per atom in nine of ten, but about one magnetic run in fifty ended in another state."}, "notes": ["The moments are spins alone, and a site's is that within a sphere whose radius is about 0.4 of its atom's shortest bond.", "A label such as Ba1 counts that element's sites, in the structure's order.", "r²SCAN can give a metal moments that are too large, or that the real one lacks, and can choose the wrong order."], "caution": "Some of these results are doubtful; see the notes after them.", "values": {"magnetic_order": "ferromagnetic", "kind_of_order_is_decided_in_this_method": true, "net_moment_μB_per_formula_unit": 0.5, "magnetisation_T": 0.02, "site_moments_μB": {"Ba1": -0.07, "Ba2": 0.05, "Zn": 0.21}, "spin_polarisation_at_fermi_level_percent": -15, "list_of_orders": [{"order": "parallel spins", "energy_meV_per_magnetic_atom": 0}, {"order": "spins opposed in 1/6 of the Zn–Zn pairs at 6.67 Å", "energy_meV_per_magnetic_atom": 32}, {"order": "spins opposed in 1/3 of the Zn–Zn pairs at 6.67 Å", "energy_meV_per_magnetic_atom": 118}, {"order": "spins opposed in all of the Zn–Zn pairs at 6.67 Å", "energy_meV_per_magnetic_atom": 120}]}, "structure": {"cell": {"a": 6.675}, "sites": [["Ba", "1a", 0, 0, 0], ["Ba", "3c", 0, 0.5, 0.5], ["Zn", "1b", 0.5, 0.5, 0.5]], "relaxed_in": "r²SCAN", "starting_structure": "a calculated one from the Alexandria database"}, "ground_state": {"method": "r²SCAN", "program": "dft", "energy_above_hull_meV_per_atom": 72}, "notes_on_the_results": {"notes": ["By their coarse meshes of k-points, the list's energies can be several meV off.", "The polarisation is averaged over about 0.1 eV, and is negative since it favours the minority spin.", "Another structure of this formula, one from Alexandria in space group I4/mmm, lies 70 meV per atom below the crystal.", "This is the lowest state found from six collinear starts. The list's distances and energies, per Zn, are from rougher runs with fewer k-points, on the structure relaxed from parallel spins. The best other state turns over less often than the simplest orders do, as with two layers up and two down, or unevenly, as with one spin in four. Against parallel spins, the lowest of the simplest lies at +105 meV per Zn with the full k-points. The list leaves out the state without moments, which lies at +142."]}}